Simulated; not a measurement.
{"formula": "CaLa2TiO6", "space_group": "R-3", "property": "orbital make-up of the electronic states", "method": {"name": "r²SCAN, with Löwdin's projections of the states", "program": "our DFT code", "known_error": "In our tests on 61 crystals, our DFT code and VASP agreed within 0.05 eV on a centre and 1 point on a share nine times in ten, but another choice of orbitals often changes a share by 10 to 60% of itself, and typically moves a centre by 0.1 eV, or by 0.3 for an early metal's d and 0.7 for a metal's p."}, "notes": ["Our DFT code projects the states on free atoms' orbitals, made orthogonal by Löwdin's method, and our own script averages over energy, so counts and shares are approximate.", "A shell's centre is the mean energy of the middle 80% of its filled states, over all its element's atoms, and its marks are the means around their 10% and 90% points. Its count includes its share of the bonds, so a formally empty shell has one too.", "What a shell has below the lowest energy that is counted, as in the 2s bands of N, O and F, is left out, so its count can be short.", "Energies are from the valence-band top, and states are counted down to −12 eV. A shell may have gaps between its marks, so its centre is a mean and needn't be a level. Weight in a distant band can pull a mark far out, and the centre too.", "The shares of the highest filled and the lowest empty state are means over any states that are degenerate with them. Those within 0.3 eV can differ, since a flatter band nearby can outweigh that state.", "The rest of the states lies in shells that aren't named, such as most elements' outer s, or in no orbital, as between the atoms. Most metals' empty p shells aren't projected on, so their neighbours' counts and shares take in part of that weight.", "The empty d shell of Ca is projected on for the shares, and not for the counts.", "The d shells of Ca and La are wide enough to take in part of the neighbours' states, so their weight in the filled states can be too high.", "The f shell of La is empty in the free atom, so its count is mixed in from other states, and its weight in the filled states depends much on the projection.", "r²SCAN puts the empty f levels of La too low, so their share of the lowest empty states can be too high.", "The remaining notes are on the crystal's structure and ground state.", "In a wide-gap oxide of Ti, V, Nb, Ta, Mo or W, the gap in r²SCAN is typically 0 to 15% below the measured edge of absorption, by our tests."], "structure": {"cell": {"a": 5.851, "c": 13.756}, "sites": [["Ca", "3a", 0, 0, 0], ["La", "6c", 0, 0, 0.2596], ["Ti", "3b", 0, 0, 0.5], ["O", "18f", 0.0374, 0.421, 0.2495]], "relaxed_in": "r²SCAN", "starting_structure": "a calculated one from the Materials Project"}, "values": {"filled_shells": {"La 5d": {"electrons_per_atom": 1.2, "centre_eV": -2.21, "lower_mark_eV": -3.3, "upper_mark_eV": -0.8}, "La 4f": {"electrons_per_atom": 0.2, "centre_eV": -1.36, "lower_mark_eV": -2.8, "upper_mark_eV": -0.4}, "Ti 3d": {"electrons_per_atom": 1.9, "centre_eV": -2.74, "lower_mark_eV": -3.3, "upper_mark_eV": -2.0}, "O 2p": {"electrons_per_atom": 4.9, "centre_eV": -1.67, "lower_mark_eV": -3.1, "upper_mark_eV": -0.4}}, "shares_within_0.3_eV_of_the_valence_band_top_percent": {"O 2p": 92, "La 5d": 2, "La 4f": 1, "Ca 3d": 1, "the rest": 3}, "shares_within_0.3_eV_of_the_conduction_band_bottom_percent": {"Ti 3d": 71, "O 2p": 10, "La 4f": 7, "La 5d": 7, "Ca 3d": 3, "the rest": 2}, "shares_of_the_highest_filled_state_percent": {"O 2p": 92, "La 5d": 3, "La 4f": 1, "the rest": 4}, "shares_of_the_lowest_empty_state_percent": {"Ti 3d": 75, "La 5d": 8, "La 4f": 6, "Ca 3d": 5, "O 2p": 5, "the rest": 1}}, "ground_state": {"method": "r²SCAN", "program": "our DFT code", "energy_above_hull_meV_per_atom": 32, "magnetic_order": "none"}, "notes_on_the_results": {"notes": ["The remaining notes are on the crystal's structure and ground state.", "Another structure of this formula, one from our own calculations in space group P2_1/c, lies 26 meV per atom below the crystal."]}, "run_times": {"this_property": ["Our DFT code, r²SCAN single point with density of states, 2 runs (10 atoms, 6×6×6 k-mesh, 12×12×12 k-mesh for the density of states): 15 s each on 16 vCPUs (AMD EPYC).", "Of these, the runs added for the analysis of the shells (methods run: r²SCAN) used 4.0 vCPU-minutes.", "Of these, the runs added for the analysis of the band edges (methods run: r²SCAN) used 4.0 vCPU-minutes.", "A calculation may also rest on runs that weren't added for it."]}}